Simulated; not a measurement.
{"material": "amorphous SiO₂/largely crystalline HfO₂ with an oxide layer of 75% Sr and 25% Sn", "family": "dipole layers between amorphous silica and largely crystalline hafnia", "design": {"dopant": "Sr", "codopant": "Sn", "share": 25}, "added_cations_1e14_per_cm2": {"Sn": 1.81, "Sr": 5.44}, "method": "Learned potentials made this structure. NEP89 quenched the two films, and PET-MAD relaxed them, and then, with every mass set to 25 u, melted the middle of the stack at 5000 K, held it at 3200 K for 4.5 ps, cooled it to 1400 K in 9 ps and then to 100 K, and relaxed it. r²SCAN at 500 eV (PAW, Γ point, dipole correction) then relaxed it for up to 12 steps, towards 0.12 eV/Å. Atoms tagged 0 stayed where the potentials put them, and those tagged 2 moved as one body. The undoped stacks' and crystalline oxides' values were calculated beforehand in the DFT code, with the same PAW files. A threshold shift is the vacuum step of a blank, which is the same stack with a layer of HfO₂, less this stack's.", "check_against_measurements": "This method missed its check: for six elements, differences between mean shifts were 0.32 V off, where 0.25 was allowed and predicting no change gives 0.44. That supports a large change's direction, and not its size. The other quantities are unchecked. No measured shift was compared for Sn. Measured with Sr alone, in other stacks: the most negative of five caps of unknown dose (Kirsch et al., Applied Physics Letters, 2008), whose shifts were 0.25 to 0.6 V in size (Sivasubramani et al., VLSI Symposium 2007).", "limits": "There is no silicon channel, gate metal or fixed charge, and the layer was put at the interface by hand. The potentials have no explicit long-range electrostatics. PET-MAD's energies favour large dipoles more than r²SCAN's do, so it probably exaggerates differences between layers. The slab's free faces can set its gap. The melt's height is fixed by an assumed volume for each oxide, which the added thickness mostly repeats.", "note": "This is one small glass. Its step scatters from glass to glass by 0.6 to 1.2 V, depending on the layer, so only the mean of many is a prediction. A state's shares are as the DFT code divides it among the atoms, and another division would give other shares.", "zero_of_the_shifts": "The blank only adds HfO₂ to HfO₂, which should shift nothing, yet its vacuum step lies 0.26 ± 0.05 V from that of the stack with no layer, for an unknown cause. So the zero of these shifts is unsure by about that much, and those from the blank were mostly more negative than the measured ones.", "threshold_shift_of_all_cells_V": {"mean": -0.89, "standard_error": 0.088, "cells": 121, "mean_from_the_stack_with_no_layer": -0.623}, "r2SCAN": {"vacuum_step_hafnia_less_silica_eV": 0.076, "slab_gap_eV": 3.364, "highest_filled_state_shares": {"O": 0.95, "Si": 0.0, "Hf": 0.05, "Sr": 0.0, "Sn": 0.0}, "lowest_empty_state_shares": {"O": 0.56, "Si": 0.04, "Hf": 0.14, "Sr": 0.04, "Sn": 0.23}, "threshold_shift_V": -1.601, "largest_force_left_eV_per_angstrom": 0.118, "dopants": {"Sn": {"effective_coordination_number": 5.66, "oxygen_bond_angstrom": 2.073, "share_of_its_oxygens_on_Si": 0.5, "share_of_its_oxygens_on_Hf": 0.5}, "Sr": {"effective_coordination_number": 5.21, "oxygen_bond_angstrom": 2.529, "share_of_its_oxygens_on_Si": 0.48, "share_of_its_oxygens_on_Hf": 0.74}}, "Si_O_Si_bridges": 40, "oxygens_on_one_Si": 16, "O_O_bonds": 0}, "structure_from_the_learned_potentials": {"cell_angstrom": [10.5, 10.5, 29.0], "elements": "O Si Si O O O Si O O O O Si O Si Si O Si Si O O O Si Si O O O O O O O O O Si O O O Si Si O O O Si O O O O Si O Si O Si O O O O Si O O Si Si O O Si Si O O Si O Si O O O Hf O O Hf O O Hf O O O Hf Hf Hf O O Hf O O Hf O O Hf O O O Hf O O O O O O Hf Hf O O O O O O O O O O O Hf Hf O O O O O O Hf Hf O O Hf O O Hf Hf Hf O O O O Hf O Hf Hf Hf O O O O Sr Sr O O O O O Sr Sr O Sr Sn Sn Sr", "tags": "110111100111101011111011101101111001010000000011000001100111110010010000122122112221122122111222111111122111211212221221112122122211222221111221111111111111111111", "positions_angstrom": [[1.204, 2.338, 9.531], [1.666, 7.986, 9.311], [0.545, 3.571, 8.769], [5.569, 8.263, 13.911], [0.137, 4.723, 9.859], [8.006, 1.839, 9.011], [6.05, 9.759, 14.257], [4.433, 6.752, 5.182], [5.133, 9.379, 5.678], [9.317, 7.979, 13.655], [4.864, 5.515, 9.413], [10.099, 6.116, 10.482], [3.212, 8.617, 15.747], [8.955, 9.348, 6.818], [4.362, 9.457, 16.616], [5.259, 4.156, 5.238], [8.55, 8.374, 15.061], [0.012, 6.769, 13.572], [1.435, 7.588, 13.451], [4.886, 9.607, 10.389], [7.692, 2.158, 11.553], [8.358, 6.497, 8.072], [3.726, 8.846, 11.277], [5.631, 1.569, 10.079], [6.092, 0.427, 13.149], [4.256, 7.725, 7.619], [8.704, 6.411, 9.669], [10.109, 6.046, 12.119], [6.817, 6.023, 7.996], [5.191, 10.375, 15.498], [10.397, 6.028, 14.969], [8.958, 6.266, 17.921], [5.808, 0.041, 9.437], [9.848, 2.943, 7.794], [9.446, 10.3, 8.032], [5.469, 8.457, 17.257], [4.066, 5.213, 5.616], [10.102, 2.906, 13.336], [5.896, 3.523, 7.648], [5.955, 1.586, 5.722], [10.474, 4.151, 5.505], [6.244, 3.152, 6.102], [1.408, 8.662, 7.855], [2.59, 8.597, 5.614], [10.284, 9.016, 5.893], [8.441, 7.936, 7.392], [7.042, 2.445, 10.156], [9.886, 0.549, 10.461], [6.064, 0.06, 6.336], [7.864, 3.404, 5.916], [1.165, 8.214, 6.322], [2.559, 4.74, 5.168], [1.379, 4.453, 7.671], [7.361, 10.019, 9.658], [1.704, 1.02, 11.727], [1.242, 4.994, 6.12], [0.971, 6.608, 6.151], [2.507, 6.609, 9.175], [0.554, 1.664, 10.875], [8.719, 0.409, 9.324], [4.016, 7.364, 11.871], [6.86, 4.038, 9.972], [9.262, 3.897, 6.58], [3.867, 6.323, 8.409], [2.441, 8.999, 10.284], [5.434, 0.229, 7.836], [4.122, 8.143, 6.021], [0.362, 7.508, 10.111], [6.134, 4.733, 8.709], [9.126, 5.378, 7.222], [7.634, 10.082, 6.179], [3.843, 5.244, 7.215], [5.229, 2.623, 15.57], [5.565, 7.657, 22.015], [5.564, 10.38, 21.822], [9.373, 0.765, 15.85], [9.065, 7.656, 22.014], [7.317, 5.171, 23.776], [7.423, 2.01, 13.474], [5.527, 1.835, 17.462], [9.067, 10.38, 21.822], [0.314, 2.73, 23.826], [9.065, 3.878, 23.403], [9.241, 10.043, 19.674], [9.218, 5.276, 19.614], [3.814, 5.171, 23.777], [9.063, 2.406, 22.014], [4.089, 5.469, 16.595], [3.814, 7.979, 23.829], [7.314, 2.729, 23.832], [0.046, 2.338, 18.524], [7.86, 8.806, 18.932], [5.767, 3.109, 13.578], [9.066, 9.127, 23.405], [0.315, 7.979, 23.828], [0.316, 10.422, 23.779], [1.889, 1.967, 17.735], [3.775, 2.009, 18.522], [9.588, 9.16, 16.023], [10.341, 2.842, 11.734], [3.539, 3.555, 16.533], [0.355, 6.416, 20.138], [3.602, 3.959, 19.312], [0.314, 5.172, 23.777], [2.066, 3.877, 23.403], [7.106, 7.384, 17.882], [6.16, 3.346, 19.513], [7.28, 6.12, 19.998], [7.315, 10.42, 23.779], [3.785, 6.456, 20.213], [5.87, 4.509, 15.818], [9.067, 5.131, 21.819], [3.719, 1.134, 20.186], [2.066, 10.38, 21.822], [5.566, 5.131, 21.821], [5.566, 2.406, 22.016], [8.701, 3.498, 18.555], [5.566, 3.878, 23.404], [7.314, 6.542, 22.303], [7.537, 0.995, 20.129], [3.914, 6.082, 14.706], [0.098, 1.2, 20.122], [2.066, 2.405, 22.014], [8.736, 3.741, 13.677], [3.815, 2.73, 23.83], [3.815, 1.291, 22.305], [7.242, 2.052, 18.568], [7.316, 7.979, 23.831], [2.064, 5.131, 21.82], [2.065, 9.127, 23.404], [9.018, 0.84, 17.919], [5.549, 5.957, 17.966], [0.314, 6.541, 22.302], [5.566, 9.127, 23.405], [0.314, 1.291, 22.304], [2.064, 7.657, 22.012], [3.815, 10.421, 23.78], [2.47, 6.075, 17.742], [7.646, 9.701, 14.694], [2.134, 5.356, 19.62], [0.538, 4.089, 19.293], [7.314, 1.291, 22.305], [3.814, 6.542, 22.303], [5.396, 5.091, 19.779], [0.848, 0.466, 15.392], [0.339, 9.138, 19.044], [3.354, 9.624, 12.698], [10.261, 2.584, 16.417], [0.749, 9.923, 13.159], [6.06, 5.648, 13.616], [7.478, 1.923, 15.586], [9.485, 1.358, 13.758], [3.644, 10.402, 17.702], [3.513, 1.871, 14.701], [0.989, 3.232, 14.077], [2.672, 9.381, 19.772], [8.732, 4.585, 16.029], [7.686, 7.226, 15.791], [0.602, 7.613, 17.129], [1.788, 2.223, 15.646], [3.48, 7.846, 13.868], [3.975, 1.555, 12.351]]}, "structure_after_r2SCAN": {"cell_angstrom": [10.5, 10.5, 29.0], "elements": "O Si Si O O O Si O O O O Si O Si Si O Si Si O O O Si Si O O O O O O O O O Si O O O Si Si O O O Si O O O O Si O Si O Si O O O O Si O O Si Si O O Si Si O O Si O Si O O O Hf O O Hf O O Hf O O O Hf Hf Hf O O Hf O O Hf O O Hf O O O Hf O O O O O O Hf Hf O O O O O O O O O O O Hf Hf O O O O O O Hf Hf O O Hf O O Hf Hf Hf O O O O Hf O Hf Hf Hf O O O O Sr Sr O O O O O Sr Sr O Sr Sn Sn Sr", "tags": "110111100111101011111011101101111001010000000011000001100111110010010000122122112221122122111222111111122111211212221221112122122211222221111221111111111111111111", "positions_angstrom": [[1.212, 2.331, 9.51], [1.656, 7.975, 9.304], [0.545, 3.571, 8.769], [5.558, 8.211, 13.847], [0.13, 4.721, 9.842], [7.972, 1.824, 8.954], [6.052, 9.701, 14.192], [4.433, 6.752, 5.182], [5.133, 9.379, 5.678], [9.322, 7.926, 13.615], [4.862, 5.513, 9.407], [10.086, 6.104, 10.473], [3.224, 8.549, 15.68], [8.955, 9.348, 6.818], [4.363, 9.399, 16.54], [5.259, 4.156, 5.238], [8.543, 8.308, 15.016], [0.012, 6.72, 13.549], [1.436, 7.526, 13.408], [4.872, 9.588, 10.358], [7.729, 2.118, 11.495], [8.358, 6.497, 8.072], [3.714, 8.825, 11.25], [5.624, 1.561, 10.065], [6.108, 0.352, 13.065], [4.256, 7.725, 7.619], [8.688, 6.4, 9.668], [10.104, 6.006, 12.095], [6.817, 6.023, 7.996], [5.19, 10.33, 15.424], [10.376, 5.961, 14.93], [8.919, 6.165, 17.856], [5.804, 0.032, 9.435], [9.848, 2.943, 7.794], [9.446, 10.3, 8.032], [5.482, 8.421, 17.184], [4.066, 5.213, 5.616], [10.083, 2.873, 13.295], [5.896, 3.523, 7.648], [5.955, 1.586, 5.722], [10.474, 4.151, 5.505], [6.244, 3.152, 6.102], [1.408, 8.662, 7.855], [2.59, 8.597, 5.614], [10.284, 9.016, 5.893], [8.441, 7.936, 7.392], [7.038, 2.43, 10.129], [9.875, 0.554, 10.434], [6.064, 0.06, 6.336], [7.864, 3.404, 5.916], [1.165, 8.214, 6.322], [2.559, 4.74, 5.168], [1.379, 4.453, 7.671], [7.357, 10.013, 9.656], [1.693, 0.981, 11.696], [1.242, 4.994, 6.12], [0.971, 6.608, 6.151], [2.499, 6.6, 9.158], [0.555, 1.652, 10.85], [8.704, 0.412, 9.314], [3.987, 7.332, 11.805], [6.855, 4.025, 9.964], [9.262, 3.897, 6.58], [3.867, 6.323, 8.409], [2.429, 8.996, 10.261], [5.434, 0.229, 7.836], [4.122, 8.143, 6.021], [0.345, 7.493, 10.085], [6.134, 4.733, 8.709], [9.126, 5.378, 7.222], [7.634, 10.082, 6.179], [3.843, 5.244, 7.215], [5.192, 2.548, 15.504], [5.52, 7.569, 21.939], [5.518, 10.292, 21.745], [9.348, 0.694, 15.794], [9.019, 7.569, 21.937], [7.271, 5.083, 23.7], [7.404, 1.954, 13.418], [5.49, 1.79, 17.4], [9.022, 10.292, 21.746], [0.269, 2.642, 23.75], [9.019, 3.79, 23.327], [9.205, 9.972, 19.618], [9.181, 5.176, 19.554], [3.768, 5.083, 23.7], [9.017, 2.318, 21.937], [4.032, 5.395, 16.533], [3.768, 7.891, 23.752], [7.269, 2.641, 23.756], [0.009, 2.259, 18.46], [7.851, 8.723, 18.844], [5.748, 3.042, 13.51], [9.021, 9.039, 23.329], [0.27, 7.891, 23.752], [0.27, 10.334, 23.703], [1.847, 1.896, 17.668], [3.729, 1.909, 18.446], [9.585, 9.09, 15.974], [10.352, 2.838, 11.697], [3.472, 3.488, 16.419], [0.314, 6.324, 20.046], [3.586, 3.878, 19.205], [0.268, 5.084, 23.7], [2.02, 3.789, 23.327], [7.079, 7.293, 17.838], [6.169, 3.29, 19.451], [7.238, 6.061, 19.913], [7.269, 10.332, 23.703], [3.736, 6.365, 20.136], [5.833, 4.428, 15.774], [9.021, 5.043, 21.743], [3.67, 1.056, 20.106], [2.02, 10.292, 21.746], [5.52, 5.043, 21.744], [5.52, 2.318, 21.94], [8.678, 3.415, 18.479], [5.52, 3.79, 23.327], [7.269, 6.454, 22.227], [7.487, 0.908, 20.05], [3.914, 6.021, 14.641], [0.052, 1.125, 20.05], [2.02, 2.317, 21.938], [8.711, 3.699, 13.627], [3.769, 2.642, 23.753], [3.769, 1.203, 22.228], [7.21, 1.973, 18.502], [7.27, 7.891, 23.754], [2.018, 5.043, 21.744], [2.02, 9.039, 23.328], [8.991, 0.758, 17.85], [5.482, 5.902, 17.892], [0.268, 6.453, 22.226], [5.52, 9.039, 23.329], [0.268, 1.203, 22.227], [2.019, 7.569, 21.936], [3.769, 10.333, 23.704], [2.413, 5.982, 17.668], [7.643, 9.636, 14.641], [2.1, 5.253, 19.553], [0.501, 3.99, 19.25], [7.268, 1.203, 22.229], [3.769, 6.454, 22.226], [5.359, 5.016, 19.705], [0.823, 0.421, 15.33], [0.306, 9.068, 19.007], [3.346, 9.584, 12.67], [10.228, 2.515, 16.348], [0.748, 9.875, 13.131], [6.107, 5.61, 13.632], [7.45, 1.844, 15.506], [9.477, 1.321, 13.686], [3.626, 10.335, 17.62], [3.483, 1.776, 14.636], [0.97, 3.198, 14.038], [2.652, 9.281, 19.706], [8.71, 4.502, 15.986], [7.668, 7.154, 15.723], [0.51, 7.506, 17.161], [1.766, 2.174, 15.587], [3.475, 7.782, 13.813], [3.965, 1.519, 12.301]]}, "run_times": ["melt and quench of 2 cells with the learned potential PET-MAD, 64 runs (162 atoms): 2,131 to 4,715 s each on 4 vCPUs (AMD EPYC, Intel Xeon).", "r²SCAN relaxation, 127 runs (162 atoms): 116 to 2,075 s each on 16 vCPUs (AMD EPYC, Intel Xeon).", "HSE06 single point, 3 runs (162 atoms): 518 to 958 s each on 16 vCPUs (AMD EPYC)."]}